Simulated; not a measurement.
{"material": "amorphous Al₁O₁.₂₉N₀.₁₄ on monolayer MoTe₂", "family": "amorphous insulators on monolayer channels", "design": {"channel": "MoTe2", "host": "Al", "guest": null, "share": 0.5, "nitrogen": 0.1}, "what": "one periodic stack of amorphous Al₁O₁.₂₉N₀.₁₄ and monolayer MoTe₂, with two interfaces", "formula": "Al71Mo12H8N11O94Te24", "method": "A stack is periodic, with one perfect trigonal prismatic sheet of 12 formula units between the two faces of a film of the insulator. The film was melted and quenched alone by the learned potential PET-MAD, with every mass set to 25 u, and four hydrogens on each face, which extra anions balance (two H₂O in an oxide). Restraints kept it within 21 Å, the anions apart, and each hydrogen on an anion near its face. That potential, with D3's dispersion, laid the sheet on the film and set the stack's height. Then r²SCAN+rVV10 relaxed its atoms for up to about eight steps at Γ, and r²SCAN at one other k-point lined up the sheet and the film's middle by the potentials at their atoms. The insulator's edges are medians over 6 cells of the glass alone, which PET-MAD quenched and r²SCAN relaxed. They are from PBE0 with 1/ε∞ of exact exchange, in one snapshot of PET-MAD's zero-point and 300 K vibrations. The sheet is cut from the 2H crystal, as r²SCAN+rVV10 relaxes that. Its edges are the free sheet's in HSE06, each moved as spin–orbit coupling moves r²SCAN's. The code is our DFT code, but for the crystal, the spin–orbit shifts and the glass's ε∞, which are VASP's.", "check_against_measurements": {"summary": "This method failed its check, against 20 barriers for holes by photoemission on MoS₂ and WS₂ of one or more layers. A change of insulator was 1.31 eV off (root mean square), where 0.5 was allowed and predicting no change gives 1.28. The values were 1.0 eV off, and the worst, one each of TiO₂ and ZnO, 2.5 eV. Three changes of channel on silica were 0.95 eV off, against 0.57. Six conduction edges by internal photoemission were from 0.4 eV too low to 1.4 eV too high. These figures are from before hydrogen was tethered to the anions in the melt. The channel's gap, which the barrier for electrons subtracts, is unchecked, as are the density, the permittivity and the bonds.", "properties": {}}, "caveats": ["The barriers rest on the dipoles of the film's faces, which the potential and the assumed amount of hydrogen set, and the standard errors leave that out. The potential feels no long-range field, and nothing keeps a film unpolarised. So a stack's barriers are for the film's middle, between faces whose own can differ by 2 eV. An insulator that is grown on a sheet may meet it quite differently, and its screening of the sheet's gap isn't included.", "A stack has a gap if r²SCAN gives it over 0.3 eV at its one k-point. The others are averaged in, and the mean is unsound if they are the majority.", "By our own rule, a cell is partly crystallised if its cations' strongest Bragg peak is over half a perfect crystal's. Glassy ones have 0.15 to 0.4 of it, and some lie between.", "The hybrid's gaps of these glasses can miss those of real films by about 2 eV either way. Silica's is 9.9 eV against a measured 8.9 (Afanas'ev and Stesmans, 2000).", "The quick quench leaves defects in some films, such as molecules of water, or silicon with under four anions."], "this_stack": {"electron_barrier_ev": 1.558, "hole_barrier_ev": 3.552, "r2scan_gap_at_one_k_point_ev": 1.518}, "mean_of_all_stacks": {"electron_barrier_ev": 1.384, "hole_barrier_ev": 3.723, "percent_with_a_gap": 100.0}, "partly_crystallised": false, "strongest_bragg_peak_of_the_cations": 0.196, "closest_pair_across_without_hydrogen": {"atoms": "Te–Al", "angstrom": 3.19}, "hydrogens_on_no_anion": 0, "quench_ps": 14.1, "structure_from_learned_potential": {"lattice_angstrom": [[12.271, 0.0, 0.0], [-6.135, 10.627, 0.0], [0.0, 0.0, 26.181]], "sites_fractional": [["Mo", 0.1589, 0.6762, 0.078], ["Te", 0.8221, 0.3409, 0.0088], ["Te", 0.8249, 0.3404, 0.1469], ["Mo", 0.3265, 0.0083, 0.0789], ["Te", 0.9918, 0.6748, 0.0097], ["Te", 0.992, 0.6743, 0.1473], ["Mo", 0.1582, 0.1745, 0.0793], ["Te", 0.8232, 0.8386, 0.0109], ["Te", 0.8268, 0.8421, 0.1481], ["Mo", 0.3239, 0.5071, 0.0805], ["Te", 0.9916, 0.1721, 0.0097], ["Te", 0.9913, 0.1757, 0.1473], ["Mo", 0.4914, 0.843, 0.0809], ["Te", 0.16, 0.5084, 0.0098], ["Te", 0.1521, 0.5053, 0.145], ["Mo", 0.4922, 0.341, 0.08], ["Te", 0.1595, 0.0081, 0.0104], ["Te", 0.1592, 0.0075, 0.1472], ["Mo", 0.6585, 0.6738, 0.0811], ["Te", 0.3259, 0.3424, 0.0118], ["Te", 0.3242, 0.3398, 0.1487], ["Mo", 0.825, 0.0076, 0.0792], ["Te", 0.4916, 0.6764, 0.0145], ["Te", 0.4904, 0.6744, 0.1496], ["Mo", 0.6577, 0.1747, 0.0787], ["Te", 0.3277, 0.8429, 0.0101], ["Te", 0.3237, 0.8407, 0.1484], ["Mo", 0.825, 0.508, 0.0786], ["Te", 0.4918, 0.1756, 0.0098], ["Te", 0.4925, 0.1738, 0.1482], ["Mo", 0.9921, 0.841, 0.0788], ["Te", 0.6571, 0.508, 0.011], ["Te", 0.6594, 0.5066, 0.1487], ["Mo", 0.9888, 0.339, 0.0768], ["Te", 0.6573, 0.0067, 0.011], ["Te", 0.6596, 0.0095, 0.1483], ["Al", 0.2315, 0.1648, 0.4139], ["O", 0.6132, 0.4903, 0.6279], ["O", 0.4928, 0.5235, 0.8072], ["O", 0.1154, 0.1118, 0.4608], ["O", 0.9403, 0.5784, 0.6109], ["Al", 0.7327, 0.0117, 0.4757], ["O", 0.2065, 0.2284, 0.3559], ["O", 0.626, 0.0192, 0.4338], ["Al", 0.6166, 0.9329, 0.5588], ["Al", 0.2467, 0.9585, 0.6523], ["O", 0.1162, 0.073, 0.7942], ["O", 0.6307, 0.8012, 0.8106], ["O", 0.6213, 0.3698, 0.8498], ["N", 0.0864, 0.3294, 0.4231], ["O", 0.6618, 0.4621, 0.7521], ["Al", 0.0967, 0.4994, 0.439], ["Al", 0.0278, 0.0663, 0.3124], ["Al", 0.7809, 0.2661, 0.2843], ["O", 0.5592, 0.6564, 0.6414], ["O", 0.7263, 0.3086, 0.4548], ["O", 0.7219, 0.3621, 0.6503], ["O", 0.1906, 0.5122, 0.5568], ["O", 0.9936, 0.0044, 0.6796], ["O", 0.1259, 0.6671, 0.8431], ["Al", 0.8624, 0.888, 0.4252], ["Al", 0.0901, 0.6861, 0.6239], ["Al", 0.937, 0.5328, 0.3389], ["Al", 0.713, 0.2928, 0.3886], ["O", 0.6635, 0.899, 0.6169], ["Al", 0.4032, 0.8808, 0.727], ["Al", 0.5007, 0.4471, 0.4423], ["O", 0.0039, 0.8824, 0.4326], ["Al", 0.5307, 0.781, 0.6519], ["O", 0.9149, 0.3344, 0.5902], ["O", 0.7675, 0.4065, 0.5412], ["O", 0.3289, 0.8773, 0.6666], ["O", 0.2816, 0.1737, 0.5391], ["N", 0.5306, 0.8543, 0.7112], ["Al", 0.0893, 0.4858, 0.2824], ["Al", 0.7706, 0.5687, 0.3929], ["Al", 0.5676, 0.4548, 0.5549], ["O", 0.8021, 0.8437, 0.366], ["O", 0.7654, 0.7515, 0.461], ["O", 0.3852, 0.2915, 0.4285], ["Al", 0.125, 0.7699, 0.5168], ["O", 0.8095, 0.3414, 0.7494], ["O", 0.2092, 0.8779, 0.2658], ["Al", 0.1284, 0.9578, 0.7632], ["O", 0.3907, 0.3431, 0.8847], ["Al", 0.0256, 0.1881, 0.4662], ["Al", 0.288, 0.7129, 0.8284], ["O", 0.8266, 0.5681, 0.4569], ["Al", 0.4979, 0.9922, 0.479], ["O", 0.1599, 0.125, 0.2679], ["O", 0.8861, 0.9809, 0.2744], ["O", 0.3997, 0.2989, 0.6456], ["O", 0.5479, 0.2116, 0.3801], ["Al", 0.8192, 0.9436, 0.6464], ["O", 0.9907, 0.4455, 0.4923], ["O", 0.8942, 0.0876, 0.6121], ["Al", 0.1602, 0.4407, 0.8086], ["Al", 0.4086, 0.6252, 0.4156], ["Al", 0.9772, 0.8405, 0.5918], ["Al", 0.5024, 0.5156, 0.3332], ["O", 0.2001, 0.7508, 0.5714], ["N", 0.4779, 0.129, 0.4887], ["O", 0.3877, 0.1033, 0.8616], ["O", 0.7726, 0.4432, 0.3604], ["Al", 0.5025, 0.4257, 0.7601], ["Al", 0.5347, 0.92, 0.3806], ["O", 0.5288, 0.7686, 0.3924], ["Al", 0.9033, 0.846, 0.7032], ["O", 0.2127, 0.9373, 0.5029], ["O", 0.5416, 0.2911, 0.5714], ["O", 0.0164, 0.4184, 0.8211], ["O", 0.195, 0.4841, 0.7422], ["O", 0.0861, 0.6203, 0.3044], ["N", 0.0118, 0.2275, 0.5321], ["Al", 0.2732, 0.4215, 0.7075], ["Al", 0.3427, 0.9671, 0.8281], ["O", 0.8032, 0.1519, 0.2577], ["Al", 0.2112, 0.773, 0.3082], ["O", 0.1054, 0.3812, 0.324], ["Al", 0.1771, 0.6124, 0.7225], ["O", 0.3812, 0.8595, 0.8513], ["O", 0.1705, 0.617, 0.6557], ["Al", 0.3409, 0.0745, 0.5343], ["O", 0.7363, 0.6457, 0.8433], ["Al", 0.6115, 0.6669, 0.8382], ["Al", 0.4628, 0.2618, 0.8472], ["Al", 0.2057, 0.3721, 0.3706], ["O", 0.3684, 0.4919, 0.3755], ["Al", 0.302, 0.2424, 0.2989], ["O", 0.9857, 0.8105, 0.7484], ["O", 0.3013, 0.4846, 0.6461], ["O", 0.4885, 0.5843, 0.4637], ["O", 0.9881, 0.4645, 0.3883], ["O", 0.418, 0.4375, 0.5711], ["Al", 0.614, 0.2864, 0.5111], ["O", 0.9185, 0.4172, 0.2842], ["Al", 0.7281, 0.5103, 0.8208], ["O", 0.4098, 0.0114, 0.7621], ["Al", 0.1483, 0.1328, 0.6827], ["O", 0.6038, 0.5183, 0.3875], ["O", 0.5816, 0.6622, 0.308], ["O", 0.8748, 0.0315, 0.4514], ["Al", 0.044, 0.8284, 0.3764], ["O", 0.1761, 0.8736, 0.8031], ["O", 0.2835, 0.0608, 0.4041], ["Al", 0.8492, 0.4456, 0.4827], ["Al", 0.9683, 0.295, 0.3673], ["O", 0.352, 0.7697, 0.3158], ["Al", 0.8365, 0.4223, 0.603], ["Al", 0.2009, 0.0034, 0.2865], ["O", 0.9459, 0.1352, 0.3437], ["N", 0.7184, 0.0885, 0.5324], ["Al", 0.4559, 0.4836, 0.6423], ["Al", 0.6946, 0.6586, 0.6151], ["O", 0.7746, 0.8799, 0.7129], ["O", 0.6317, 0.2426, 0.2806], ["O", 0.8912, 0.5662, 0.8134], ["N", 0.3956, 0.2607, 0.7809], ["Al", 0.0784, 0.9576, 0.4947], ["Al", 0.2667, 0.5855, 0.6113], ["O", 0.024, 0.9874, 0.5562], ["O", 0.2593, 0.6141, 0.4188], ["O", 0.5368, 0.2326, 0.6996], ["N", 0.4971, 0.6111, 0.8952], ["O", 0.2271, 0.3475, 0.8232], ["Al", 0.3729, 0.4752, 0.8537], ["O", 0.3566, 0.1326, 0.2993], ["O", 0.165, 0.2031, 0.6205], ["O", 0.0398, 0.6013, 0.745], ["Al", 0.0389, 0.1292, 0.5785], ["O", 0.074, 0.9532, 0.3326], ["O", 0.1772, 0.8054, 0.3715], ["Al", 0.8036, 0.0551, 0.3043], ["Al", 0.8573, 0.1769, 0.5687], ["Al", 0.6512, 0.7942, 0.345], ["N", 0.2365, 0.0507, 0.7042], ["N", 0.8414, 0.797, 0.6346], ["Al", 0.6951, 0.3513, 0.7185], ["Al", 0.5037, 0.1499, 0.3169], ["O", 0.1886, 0.2617, 0.7236], ["O", 0.2928, 0.737, 0.7589], ["O", 0.481, 0.9985, 0.3335], ["Al", 0.0453, 0.3917, 0.5451], ["Al", 0.2291, 0.2261, 0.7865], ["Al", 0.6454, 0.8515, 0.7506], ["Al", 0.3162, 0.2763, 0.5883], ["Al", 0.6257, 0.7032, 0.4976], ["O", 0.4671, 0.9163, 0.5419], ["O", 0.9188, 0.6719, 0.3611], ["O", 0.237, 0.5577, 0.2532], ["Al", 0.0378, 0.71, 0.7935], ["O", 0.3388, 0.0066, 0.5945], ["O", 0.1289, 0.6844, 0.4645], ["Al", 0.2485, 0.7602, 0.4199], ["O", 0.5753, 0.4085, 0.4896], ["Al", 0.3985, 0.1441, 0.7361], ["N", 0.9787, 0.7699, 0.5298], ["Al", 0.3556, 0.8614, 0.595], ["Al", 0.9288, 0.4588, 0.7822], ["O", 0.402, 0.7427, 0.6101], ["O", 0.6609, 0.9422, 0.3326], ["Al", 0.8238, 0.6745, 0.5037], ["Al", 0.5549, 0.3151, 0.6386], ["N", 0.6809, 0.6302, 0.5451], ["O", 0.4353, 0.4711, 0.7118], ["Al", 0.4311, 0.1667, 0.4275], ["O", 0.6376, 0.8511, 0.5057], ["O", 0.4196, 0.3912, 0.2928], ["O", 0.2889, 0.57, 0.8413], ["O", 0.4013, 0.8806, 0.4304], ["O", 0.801, 0.2357, 0.3553], ["O", 0.0923, 0.8352, 0.6345], ["H", 0.3505, 0.7023, 0.2957], ["H", 0.8751, 0.9459, 0.2406], ["H", 0.4487, 0.932, 0.3076], ["H", 0.2754, 0.5079, 0.2454], ["H", 0.3179, 0.2823, 0.9033], ["H", 0.0747, 0.5781, 0.8519], ["H", 0.5336, 0.5835, 0.9238], ["H", 0.4746, 0.6738, 0.9096]]}, "structure_after_r2scan": {"lattice_angstrom": [[12.271, 0.0, 0.0], [-6.135, 10.627, 0.0], [0.0, 0.0, 26.181]], "sites_fractional": [["Mo", 0.1012, 0.6222, 0.0876], ["Te", 0.767, 0.2879, 0.0183], ["Te", 0.7679, 0.2903, 0.1547], ["Mo", 0.2684, 0.9553, 0.0872], ["Te", 0.9361, 0.6227, 0.0179], ["Te", 0.9343, 0.6223, 0.1561], ["Mo", 0.1017, 0.1214, 0.087], ["Te", 0.7678, 0.7885, 0.019], ["Te", 0.7689, 0.7881, 0.1556], ["Mo", 0.2668, 0.4552, 0.0887], ["Te", 0.9344, 0.1209, 0.0182], ["Te", 0.9368, 0.1231, 0.1558], ["Mo", 0.4358, 0.7902, 0.088], ["Te", 0.1014, 0.4552, 0.019], ["Te", 0.0965, 0.4526, 0.1561], ["Mo", 0.4375, 0.2897, 0.0874], ["Te", 0.1022, 0.9552, 0.018], ["Te", 0.1015, 0.9547, 0.1555], ["Mo", 0.602, 0.6198, 0.0877], ["Te", 0.2693, 0.2901, 0.0195], ["Te", 0.2694, 0.2883, 0.1557], ["Mo", 0.7684, 0.9562, 0.0878], ["Te", 0.433, 0.6214, 0.021], ["Te", 0.4376, 0.623, 0.156], ["Mo", 0.6009, 0.1212, 0.0876], ["Te", 0.2688, 0.7886, 0.0186], ["Te", 0.2686, 0.789, 0.156], ["Mo", 0.7684, 0.457, 0.0866], ["Te", 0.4353, 0.122, 0.0184], ["Te", 0.4346, 0.1214, 0.1563], ["Mo", 0.9358, 0.7884, 0.0869], ["Te", 0.6018, 0.4554, 0.0176], ["Te", 0.6031, 0.4548, 0.1569], ["Mo", 0.9337, 0.2871, 0.0869], ["Te", 0.6017, 0.9554, 0.0187], ["Te", 0.6022, 0.9562, 0.1572], ["Al", 0.2406, 0.1739, 0.411], ["O", 0.6262, 0.5026, 0.6262], ["O", 0.5056, 0.5362, 0.8069], ["O", 0.125, 0.1199, 0.4585], ["O", 0.9544, 0.5888, 0.6084], ["Al", 0.7382, 0.0185, 0.4712], ["O", 0.2185, 0.2386, 0.3535], ["O", 0.6284, 0.0216, 0.4294], ["Al", 0.627, 0.9424, 0.5558], ["Al", 0.2596, 0.9709, 0.6509], ["O", 0.1291, 0.0853, 0.7927], ["O", 0.6427, 0.8133, 0.8088], ["O", 0.6335, 0.3816, 0.8461], ["N", 0.093, 0.3321, 0.418], ["O", 0.6758, 0.4768, 0.7503], ["Al", 0.1027, 0.4931, 0.4347], ["Al", 0.0256, 0.0599, 0.3066], ["Al", 0.7885, 0.2749, 0.2807], ["O", 0.5721, 0.6688, 0.6396], ["O", 0.7383, 0.3175, 0.4527], ["O", 0.7353, 0.3746, 0.6486], ["O", 0.2, 0.5209, 0.5568], ["O", 0.0079, 0.0179, 0.6777], ["O", 0.1403, 0.6811, 0.8417], ["Al", 0.8712, 0.8961, 0.4223], ["Al", 0.1029, 0.6982, 0.6225], ["Al", 0.9479, 0.5397, 0.3357], ["Al", 0.7231, 0.2994, 0.3863], ["O", 0.6747, 0.9107, 0.6144], ["Al", 0.4158, 0.8931, 0.7255], ["Al", 0.5114, 0.4546, 0.4404], ["O", 0.0127, 0.8914, 0.43], ["Al", 0.5433, 0.7934, 0.6502], ["O", 0.9239, 0.3427, 0.5875], ["O", 0.7805, 0.4186, 0.5386], ["O", 0.3404, 0.8885, 0.6652], ["O", 0.2948, 0.1882, 0.5377], ["N", 0.5442, 0.8682, 0.7093], ["Al", 0.1026, 0.4971, 0.2765], ["Al", 0.7794, 0.5743, 0.39], ["Al", 0.5804, 0.4655, 0.5529], ["O", 0.8106, 0.8539, 0.3631], ["O", 0.7744, 0.7596, 0.4582], ["O", 0.3943, 0.2999, 0.4274], ["Al", 0.1365, 0.7832, 0.5157], ["O", 0.8224, 0.3545, 0.748], ["O", 0.2358, 0.8912, 0.2679], ["Al", 0.1409, 0.9702, 0.7616], ["O", 0.4073, 0.3588, 0.8848], ["Al", 0.034, 0.1948, 0.4631], ["Al", 0.3026, 0.7259, 0.8275], ["O", 0.8371, 0.5773, 0.4543], ["Al", 0.5041, 0.9988, 0.4757], ["O", 0.1639, 0.1263, 0.2662], ["O", 0.8827, 0.977, 0.2695], ["O", 0.4128, 0.3124, 0.6439], ["O", 0.5575, 0.2226, 0.3788], ["Al", 0.8302, 0.9559, 0.6442], ["O", 0.0018, 0.4516, 0.4891], ["O", 0.9058, 0.0989, 0.6096], ["Al", 0.174, 0.453, 0.8082], ["Al", 0.4157, 0.6301, 0.4157], ["Al", 0.9891, 0.8531, 0.5901], ["Al", 0.5087, 0.522, 0.3307], ["O", 0.2118, 0.7629, 0.5701], ["N", 0.4879, 0.1384, 0.4867], ["O", 0.3993, 0.1157, 0.8598], ["O", 0.7834, 0.4498, 0.3585], ["Al", 0.5164, 0.4395, 0.7597], ["Al", 0.5273, 0.9161, 0.3759], ["O", 0.5385, 0.7736, 0.3937], ["Al", 0.9166, 0.8603, 0.7011], ["O", 0.2233, 0.9508, 0.5022], ["O", 0.5557, 0.3023, 0.5698], ["O", 0.0287, 0.4283, 0.8196], ["O", 0.2094, 0.4974, 0.7416], ["O", 0.0976, 0.6297, 0.3021], ["N", 0.0232, 0.2377, 0.5292], ["Al", 0.2882, 0.4353, 0.7071], ["Al", 0.3558, 0.9795, 0.8268], ["O", 0.7984, 0.1516, 0.2558], ["Al", 0.2265, 0.7804, 0.3096], ["O", 0.1162, 0.3893, 0.3187], ["Al", 0.1906, 0.6246, 0.7215], ["O", 0.3954, 0.8728, 0.8499], ["O", 0.1825, 0.6284, 0.6547], ["Al", 0.352, 0.0872, 0.5329], ["O", 0.7498, 0.6588, 0.8413], ["Al", 0.625, 0.6805, 0.8375], ["Al", 0.4749, 0.2743, 0.8467], ["Al", 0.2153, 0.3799, 0.3658], ["O", 0.3765, 0.5009, 0.3737], ["Al", 0.3056, 0.2502, 0.2947], ["O", 0.9981, 0.8232, 0.7464], ["O", 0.315, 0.497, 0.6454], ["O", 0.4973, 0.589, 0.4627], ["O", 0.9988, 0.4709, 0.3845], ["O", 0.4318, 0.4506, 0.5696], ["Al", 0.6258, 0.2954, 0.5089], ["O", 0.9294, 0.4239, 0.2818], ["Al", 0.742, 0.5238, 0.8192], ["O", 0.4229, 0.024, 0.7606], ["Al", 0.162, 0.1468, 0.6813], ["O", 0.6123, 0.5241, 0.385], ["O", 0.5888, 0.6698, 0.3066], ["O", 0.8826, 0.0397, 0.4481], ["Al", 0.0502, 0.8327, 0.3744], ["O", 0.1889, 0.8857, 0.8011], ["O", 0.293, 0.0699, 0.4017], ["Al", 0.8617, 0.4557, 0.4799], ["Al", 0.9771, 0.3002, 0.3606], ["O", 0.3639, 0.7763, 0.3317], ["Al", 0.8485, 0.4331, 0.6006], ["Al", 0.2127, 0.0102, 0.2857], ["O", 0.9524, 0.1396, 0.3363], ["N", 0.7289, 0.0968, 0.5285], ["Al", 0.4695, 0.496, 0.6411], ["Al", 0.707, 0.6708, 0.613], ["O", 0.7876, 0.8941, 0.7112], ["O", 0.6421, 0.2597, 0.2796], ["O", 0.9049, 0.5782, 0.8124], ["N", 0.4084, 0.2741, 0.78], ["Al", 0.0865, 0.9656, 0.4927], ["Al", 0.2784, 0.5965, 0.6105], ["O", 0.036, 0.9999, 0.5545], ["O", 0.2651, 0.6161, 0.4215], ["O", 0.5498, 0.2466, 0.6984], ["N", 0.5126, 0.6271, 0.8955], ["O", 0.2417, 0.3606, 0.8227], ["Al", 0.3872, 0.4891, 0.8543], ["O", 0.3653, 0.1455, 0.2977], ["O", 0.1769, 0.217, 0.619], ["O", 0.053, 0.6134, 0.7437], ["Al", 0.0515, 0.1417, 0.5765], ["O", 0.0773, 0.9526, 0.3286], ["O", 0.1819, 0.8098, 0.3712], ["Al", 0.803, 0.0543, 0.301], ["Al", 0.8672, 0.1853, 0.5651], ["Al", 0.6563, 0.7989, 0.345], ["N", 0.2501, 0.0642, 0.703], ["N", 0.8532, 0.8098, 0.6327], ["Al", 0.7086, 0.3653, 0.7169], ["Al", 0.513, 0.1667, 0.315], ["O", 0.2034, 0.2753, 0.7227], ["O", 0.306, 0.7494, 0.7577], ["O", 0.4959, 0.0154, 0.3285], ["Al", 0.0558, 0.4011, 0.5432], ["Al", 0.2419, 0.2387, 0.7861], ["Al", 0.6584, 0.8657, 0.7492], ["Al", 0.328, 0.2902, 0.5869], ["Al", 0.6354, 0.7113, 0.4952], ["O", 0.4767, 0.9252, 0.5394], ["O", 0.9259, 0.6778, 0.3581], ["O", 0.2608, 0.5893, 0.2577], ["Al", 0.0511, 0.7224, 0.7923], ["O", 0.3514, 0.0188, 0.593], ["O", 0.1346, 0.6973, 0.4638], ["Al", 0.2524, 0.7622, 0.4191], ["O", 0.5872, 0.4178, 0.4878], ["Al", 0.412, 0.1573, 0.7353], ["N", 0.9894, 0.7835, 0.5277], ["Al", 0.3675, 0.873, 0.5933], ["Al", 0.9425, 0.4709, 0.7812], ["O", 0.413, 0.7534, 0.6089], ["O", 0.6593, 0.941, 0.3288], ["Al", 0.8354, 0.6847, 0.5011], ["Al", 0.568, 0.3279, 0.637], ["N", 0.6935, 0.6408, 0.5429], ["O", 0.4502, 0.4843, 0.7108], ["Al", 0.4397, 0.1754, 0.4256], ["O", 0.6464, 0.8587, 0.5031], ["O", 0.4226, 0.4003, 0.2897], ["O", 0.3022, 0.5829, 0.8409], ["O", 0.4043, 0.8867, 0.4283], ["O", 0.8097, 0.2419, 0.3526], ["O", 0.1044, 0.8471, 0.6329], ["H", 0.3694, 0.7128, 0.3113], ["H", 0.8478, 0.8933, 0.2556], ["H", 0.4955, 0.9752, 0.2966], ["H", 0.3112, 0.5562, 0.2442], ["H", 0.3456, 0.3062, 0.9099], ["H", 0.0891, 0.5949, 0.8534], ["H", 0.5487, 0.6007, 0.9248], ["H", 0.49, 0.6901, 0.9097]]}, "definitions": "The barrier for holes is the channel's valence edge less the insulator's, and that for electrons is the insulator's conduction edge less the channel's. By our own rule, the glass's valence edge passes over one filled level for every 20 anions, which in oxides usually puts it 0.2 to 0.7 eV under the highest, and with nitrogen can put it further. Its conduction edge passes over up to as many empty levels that are spread over fewer than ten atoms.", "run_times": ["r²SCAN and HSE06 on the channel in our DFT code, 2 runs (3 to 12 atoms): 17 to 235 s each on 16 vCPUs (AMD EPYC, Intel Xeon).", "melt, quench and vibrations of the glass with PET-MAD, 6 runs (124 atoms): 1,336 to 3,092 s each on 4 vCPUs (AMD EPYC, Intel Xeon).", "r²SCAN relaxation of the glass in our DFT code, 6 runs (124 atoms): 96 to 401 s each on 16 vCPUs (AMD EPYC, Intel Xeon).", "levels of the glass in our DFT code, once with HSE06 and twice with dielectric-dependent PBE0, 6 runs (124 atoms): 102 to 258 s each on 16 vCPUs (AMD EPYC, Intel Xeon).", "melt and quench of the film with PET-MAD, 16 runs (184 atoms): 1,417 to 3,741 s each on 4 vCPUs (AMD EPYC, Intel Xeon).", "relaxation of the sheet on the film with PET-MAD and D3, 16 runs (220 atoms): 373 to 1,086 s each on 4 vCPUs (AMD EPYC, Intel Xeon).", "r²SCAN+rVV10 relaxation of the stack in our DFT code, 16 runs (220 atoms): 95 to 338 s each on 16 vCPUs (AMD EPYC, Intel Xeon)."]}